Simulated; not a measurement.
{"formula": "Mn2ZnAs2", "space_group": "C2/m", "property": "relaxed structure and ground state", "method": {"name": "revPBE+D3", "program": "dft", "in_general": "The crystal is relaxed with density functional theory in a plane-wave PAW code, using revPBE+D3, with spin. That is revPBE, a GGA functional, with the D3(BJ) correction for dispersion forces. DFT starts from a learned potential's guess (PET-MAD or PET-OMat) where that lies near the starting structure, and from the starting structure too where the guess goes far. A few collinear magnetic orders are tried wherever a moment survives, and the relaxation keeps the starting symmetry unless such an order lowers it. All this is at 0 K, for perfectly ordered crystals, without zero-point energy, spin–orbit coupling or a Hubbard U.", "caveats": ["This follows a structure of 1991, with all the Zn in octahedra. The real crystal may have Zn and Mn mixed."]}, "caution": "Some of these results are doubtful; see the notes after them.", "values": {"volume_Å3_per_atom": 17.23, "density_g_per_cm3": 6.27, "formation_energy_eV_per_atom": -0.152, "band_gap_eV": 0.0, "magnetic_order": "antiferromagnetic", "net_spin_moment_μB_per_formula_unit": 0.0, "largest_atomic_spin_moment_μB": 3.37}, "structure": {"cell": {"a": 6.633, "b": 4.316, "c": 6.038, "beta": 94.79}, "sites": [["Mn", "4i", 0.3073, 0, 0.6518], ["Zn", "2a", 0, 0, 0], ["As", "4i", 0.328, 0, 0.2406]], "relaxed_in": "revPBE+D3", "starting_structure": "a calculated one from the Materials Project", "before_relaxation": {"space_group": "P-3m1", "cell": {"a": 3.958, "c": 6.418}, "sites": [["Mn", "2d", "1/3", "2/3", 0.3775], ["Zn", "1a", 0, 0, 0], ["As", "2d", "1/3", "2/3", 0.7563]]}}, "notes_on_the_results": {"notes": ["Relaxed Mn₂ZnAs₂: space group C2/m, 5 atoms in the primitive cell, 17.23 Å³ per atom, 6.27 g/cm³", "The crystal began in space group P-3m1 with 5 atoms in the primitive cell, and lost some of that symmetry.", "Neighbours: Mn has 4 As (3 at 2.45 and 1 at 2.50 Å), 2 Mn at 2.89 Å and 1 Zn at 3.05 Å [MnAs₄ tetrahedron, angles 97 to 124°]. Zn has 6 As (2 at 2.51 and 4 at 2.89 Å, the nearest two 180° apart) and 2 Mn at 3.05 Å [ZnAs₆ octahedron, uneven bonds, angles 83 to 97°]. As has 4 Mn (3 at 2.45 and 1 at 2.50 Å) and 3 Zn (1 at 2.51 and 2 at 2.89 Å). The shortest Zn–Zn distance is 3.96 Å.", "Formation energy: −0.152 eV per atom, from antiferromagnetic γ-Mn (space group I4/mmm, not its usual form), hcp Zn (space group P6_3/mmc) and grey As (space group R-3m).", "D3's coefficients for Mn aren't steady in this crystal. As its lengths go from 85% to 102%, their change moves D3's energy by 353 meV per atom, by the program s-dftd3. In our tests of HSE06+D3, crystals in which it moved by over 8 meV per atom typically came out 2% larger in volume than in r²SCAN+rVV10, and others 3% smaller. So this cell and its energy may be false.", "Magnetism: antiferromagnetic, with no net moment. Spins are opposed in all of the Mn–Mn pairs at 2.89 Å and in none at 3.27 Å. The spins form alternating (010) layers, 2.2 Å apart. The moments within atomic spheres, whose radii are about 0.4 of each atom's shortest bond and so grow with it, are Mn ±3.37 μB.", "This is the lowest state found from 23 collinear starts. On one structure from earlier in the search, far from the final one, rougher runs with fewer k-points give the states these energies in meV per Mn, by the share of Mn–Mn pairs that are opposed: 2/3 at 3.09 Å and 1/3 at 5.15 Å, −163; this order (2/3 at 3.09 Å and 2/3 at 5.15 Å), −154; all at 3.09 Å and all at 5.15 Å, −145; all at 3.09 Å and none at 5.15 Å, −145; parallel (2.7 μB on Mn), 0. With each relaxed and with the full k-points, this state lies 182 meV per Mn below parallel spins. The order that is lowest in the list ends 1.0 meV per Mn above this one. The list leaves out further states, from −97 up.", "Band gap (revPBE+D3): none, as the valence and conduction bands overlap, by at least 0.52 eV. The density of states at the Fermi level, averaged over about 0.1 eV, is 0.26 per eV per atom."], "on_the_method": {"caveats": ["D3's coefficients for Mn aren't steady in this crystal. As its lengths go from 85% to 102%, their change moves D3's energy by 353 meV per atom, by the program s-dftd3. In our tests of HSE06+D3, crystals in which it moved by over 8 meV per atom typically came out 2% larger in volume than in r²SCAN+rVV10, and others 3% smaller. So this cell and its energy may be false.", "D3's coefficients change steeply with this crystal's size, which may have given it a false cell, energy, modulus or magnetic order."]}}, "run_times": {"this_calculation": ["The learned potential PET-OMat, first guess at the structure, which DFT may not use (5 atoms): 8 s on 4 vCPUs (AMD EPYC).", "revPBE+D3 single point, 27 runs: from 4 s (5 atoms, 450 k-points, light settings) to 28 s (10 atoms, 288 k-points, spin-polarised, light settings) on 4 vCPUs, summing to 4.8 min.", "revPBE+D3 single point, 10 runs (spin-polarised): from 4 s (10 atoms, 288 k-points, light settings) to 18 s (10 atoms, 480 k-points) on 16 vCPUs, summing to 1.7 min.", "revPBE+D3 relaxation, 4 runs (5 atoms, spin-polarised): from 8 s (450 k-points, 7 steps) to 31 s (576 k-points, 8 steps) on 4 vCPUs, summing to 90 s.", "revPBE+D3 relaxation, 11 runs (spin-polarised): from 8 s (10 atoms, 300 k-points, 7 steps) to 39 s (20 atoms, 120 k-points, 9 steps) on 16 vCPUs, summing to 4.3 min.", "revPBE+D3 single point with band energies, 2 runs (10 atoms, 504 k-points, spin-polarised): 15 s (bands at 26 k-points) and 37 s (bands at 357 k-points) on 16 vCPUs.", "s-dftd3, D3 dispersion energies at several volumes (10 atoms): 1 s on 4 vCPUs (AMD EPYC).", "Together these used 2.3 vCPU-hours."]}}